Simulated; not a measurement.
{"formula": "SrPa2S6", "space_group": "P-31m", "property": "orbital make-up of the electronic states", "method": {"name": "r²SCAN+rVV10, with Löwdin's projections of the states", "program": "our DFT code", "known_error": "In our tests on 61 crystals, our DFT code and VASP agreed within 0.05 eV on a centre and 1 point on a share nine times in ten, but another choice of orbitals often changes a share by 10 to 60% of itself, and typically moves a centre by 0.1 eV, or by 0.3 for an early metal's d and 0.7 for a metal's p."}, "notes": ["Our DFT code projects the states on free atoms' orbitals, made orthogonal by Löwdin's method, and our own script averages over energy, so counts and shares are approximate.", "A shell's centre is the mean energy of the middle 80% of its filled states, over all its element's atoms, and its marks are the means around their 10% and 90% points. Its count includes its share of the bonds, so a formally empty shell has one too.", "Energies are from the valence-band top, and states are counted down to −12 eV, or −17 for Pa 6d and S 3p. A shell may have gaps between its marks, so its centre is a mean and needn't be a level. Weight in a distant band can pull a mark far out, and the centre too.", "In reality the 5f states of Pa are much changed by spin–orbit coupling and by correlation, which are left out, so their figures are only a rough guide.", "The shares of the highest filled and the lowest empty state are means over any states that are degenerate with them. Those within 0.3 eV can differ, since a flatter band nearby can outweigh that state.", "The rest of the states lies in shells that aren't named, such as most elements' outer s, or in no orbital, as between the atoms. Most metals' empty p shells aren't projected on, so their neighbours' counts and shares take in part of that weight.", "The empty d shell of Sr is projected on for the shares, and not for the counts.", "The d shells of Sr and Pa are wide enough to take in part of the neighbours' states, so their weight in the filled states can be too high.", "The remaining notes are on the crystal's structure and ground state.", "Few compounds of Pa have been made, so a missing competing phase is likelier than usual.", "The gap in r²SCAN+rVV10 is typically 20 to 30% too narrow, by our tests.", "With spin–orbit coupling a gap in r²SCAN+rVV10 is usually too narrow, so it needn't be nearer the real one than the gap without."], "structure": {"cell": {"a": 6.957, "c": 6.093}, "sites": [["Sr", "1a", 0, 0, 0], ["Pa", "2d", "1/3", "2/3", 0.5], ["S", "6k", 0.3682, 0, 0.2633]], "relaxed_in": "r²SCAN+rVV10", "starting_structure": "a calculated one from the Alexandria database"}, "values": {"filled_shells": {"Pa 6d": {"electrons_per_atom": 2.7, "centre_eV": null, "lower_mark_eV": null, "upper_mark_eV": -1.1}, "Pa 5f": {"electrons_per_atom": 1.6, "centre_eV": -0.91, "lower_mark_eV": -3.1, "upper_mark_eV": -0.3}, "S 3p": {"electrons_per_atom": 4.5, "centre_eV": -1.42, "lower_mark_eV": -2.7, "upper_mark_eV": -0.3}}, "shares_within_0.3_eV_of_the_valence_band_top_percent": {"S 3p": 82, "Pa 5f": 13, "Pa 6d": 3, "Sr 4d": 1, "the rest": 2}, "shares_within_0.3_eV_of_the_conduction_band_bottom_percent": {"Pa 5f": 93, "Pa 6d": 3, "S 3p": 2, "Sr 4d": 1, "the rest": 2}, "shares_of_the_highest_filled_state_percent": {"S 3p": 85, "Pa 5f": 10, "Sr 4d": 2, "Pa 6d": 1, "the rest": 2}, "shares_of_the_lowest_empty_state_percent": {"Pa 5f": 98, "Sr 4d": 1, "the rest": 1}}, "ground_state": {"method": "r²SCAN+rVV10", "program": "our DFT code", "energy_above_hull_meV_per_atom": 17, "magnetic_order": "none"}, "notes_on_the_results": {"notes": ["Part of Pa 6d lies far down, among the s bands, which pull its lower mark down to −11.3 eV, and can pull its centre too, which comes out at −3.70 eV, so neither is given as a value."]}, "run_times": {"this_property": ["Our DFT code, r²SCAN+rVV10 single point with density of states, 2 runs (9 atoms, 4×4×4 k-mesh, 9×9×9 k-mesh for the density of states): 19 to 22 s each on 16 vCPUs.", "Of these, the runs added for the analysis of the shells (methods run: r²SCAN+rVV10) used 5.1 vCPU-minutes.", "Of these, the runs added for the analysis of the band edges (methods run: r²SCAN+rVV10) used 5.9 vCPU-minutes.", "A calculation may also rest on runs that weren't added for it."]}}